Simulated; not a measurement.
{"formula": "RbUCl5", "space_group": "C2/c", "property": "Bader charges", "method": {"name": "r²SCAN+U (U = 1 eV on uranium), with Bader's analysis of the density", "program": "our DFT code", "known_error": "In our tests on over 100 crystals, our DFT code's and VASP's mean charges of an element differed by 0.01 e in the median, and by about 0.3 e at most, in perchlorates, where our DFT code's match a calculation with all the electrons."}, "notes": ["Sites are numbered by element in the order of the structure's list, and are given only where an element's atoms differ by 0.05 e or more.", "A Bader charge is not an oxidation state: in a salt it's usually smaller, and in an alloy it also counts how the atoms share the space.", "Our own script averages the atoms' charges, and gives any maximum of the density on a bond between two like atoms of a non-metal or metalloid to those atoms.", "The values leave out spin–orbit coupling.", "The remaining notes are on the crystal's structure and ground state.", "The ground state's moments on uranium are the spins alone, without the orbital moments that spin–orbit coupling brings. The real moments on uranium, and their order, may be quite different, or they may vanish.", "In our tests on UO₂, CeO₂ and CeF₃, the gap in r²SCAN+U was about 1 to 3 eV too narrow (against the measured gaps in Chen and Kaltsoyannis, J. Phys. Chem. C 126, 11426, 2022; Lukens et al., Chemical Science, 2023; and Itoh et al., Journal of Luminescence, 2009).", "With spin–orbit coupling a gap in r²SCAN+U is usually too narrow, so it needn't be nearer the real one than the gap without.", "r²SCAN+U can choose the wrong magnetic order, or give one to a crystal that really has none."], "caution": "The crystal's structure or ground state is in some doubt; see the notes after the results.", "structure": {"cell": {"a": 12.138, "b": 8.345, "c": 10.854, "beta": 113.33}, "sites": [["Rb", "4e", 0, 0.4732, 0.25], ["U", "4a", 0, 0, 0], ["Cl", "4e", 0, 0.0621, 0.25], ["Cl", "8f", 0.0899, 0.2863, 1.0142], ["Cl", "8f", 0.2099, 0.123, 0.6175]], "relaxed_in": "r²SCAN+U (U = 1 eV on uranium)", "starting_structure": "a calculated one from the Alexandria database"}, "values": {"mean_charges_e": {"Rb": 0.9, "U": 2.44, "Cl": -0.67}, "charges_of_unlike_sites_e": {"Cl1": -0.71, "Cl2": -0.67, "Cl3": -0.64}, "mean_basin_volumes_Å3": {"Rb": 29.2, "U": 19.2, "Cl": 35.9}}, "ground_state": {"method": "r²SCAN+U", "program": "our DFT code", "energy_above_hull_meV_per_atom": 27, "magnetic_order": "antiferromagnetic"}, "notes_on_the_results": {"notes": ["The basins leave out 10% of the cell, where the density is under 0.001 electrons per bohr³.", "The remaining notes are on the crystal's structure and ground state.", "The crystal's relaxation moved far from the starting structure."]}, "run_times": {"this_property": ["Our DFT code, r²SCAN+U single point with Bader charges (14 atoms, 75 k-points, spin-polarised): 2.2 min on 16 vCPUs (Intel Xeon)."]}}